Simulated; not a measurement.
{"formula": "Cu2Fe3Ti(PO4)6", "space_group": "P1", "property": "magnetic moments under pressure", "method": {"name": "r²SCAN+U (U = 2.5 eV on Fe and 1.4 eV on Ti), from cells of slightly less and more volume with the shape and atoms relaxed, at 0 K", "program": "dft", "known_error": "In our tests of r²SCAN on three strongly magnetic metals, the net moment's fall with pressure was within 12% of the measured one in two of them, but three times too small in YFe₂, and in 29 crystals whose d ln m/d ln V was 1 or more, another meta-GGA found no magnetic order in half, and typically differed by a factor of two in the rest."}, "notes": ["The remaining notes are on the crystal's structure and ground state.", "r²SCAN binds monovalent Cu in oxides too weakly against divalent Cu and the metal, by about 0.1 eV for each Cu atom in our test against measurement. So it makes Cu₂O unstable against CuO and Cu, though the real one is stable.", "r²SCAN+U can choose the wrong magnetic order, or give one to a crystal that really has none."], "caution": "The crystal's structure or ground state is in some doubt; see the notes after the results.", "values": {"log_moment_slope_with_log_volume": -0.08, "hydrostatic_bulk_modulus_GPa": 125}, "structure": {"cell": {"a": 8.301, "b": 8.34, "c": 8.543, "alpha": 118.97, "beta": 91.51, "gamma": 118.28}, "sites": [["Cu", "1a", 0, 0, 0], ["Cu", "1a", 0.4985, 0.9985, 0.4977], ["Fe", "1a", 0.1421, 0.7092, 0.8507], ["Fe", "1a", 0.6401, 0.7103, 0.3521], ["Fe", "1a", 0.8574, 0.2931, 0.1492], ["Ti", "1a", 0.359, 0.2924, 0.6482], ["P", "1a", 0.0529, 0.7947, 0.5397], ["P", "1a", 0.2434, 0.4828, 0.0361], ["P", "1a", 0.4544, 0.2061, 0.2513], ["P", "1a", 0.5445, 0.8002, 0.7507], ["P", "1a", 0.7547, 0.5229, 0.9662], ["P", "1a", 0.9446, 0.209, 0.4595], ["O", "1a", 0.0218, 0.5771, 0.3896], ["O", "1a", 0.0604, 0.8326, 0.7371], ["O", "1a", 0.0819, 0.2938, 0.0461], ["O", "1a", 0.1102, 0.193, 0.5192], ["O", "1a", 0.1677, 0.5875, 0.9806], ["O", "1a", 0.2555, 0.0352, 0.0889], ["O", "1a", 0.258, 0.9767, 0.5639], ["O", "1a", 0.3163, 0.3708, 0.8816], ["O", "1a", 0.391, 0.8329, 0.8221], ["O", "1a", 0.3981, 0.6645, 0.2316], ["O", "1a", 0.4369, 0.166, 0.4131], ["O", "1a", 0.4884, 0.5661, 0.68], ["O", "1a", 0.4995, 0.4325, 0.3232], ["O", "1a", 0.5583, 0.8369, 0.5895], ["O", "1a", 0.5986, 0.3438, 0.7671], ["O", "1a", 0.6116, 0.1756, 0.1866], ["O", "1a", 0.684, 0.6386, 0.1144], ["O", "1a", 0.743, 0.9617, 0.9109], ["O", "1a", 0.7439, 0.0321, 0.4406], ["O", "1a", 0.8214, 0.4064, 0.0136], ["O", "1a", 0.8958, 0.8203, 0.4877], ["O", "1a", 0.9177, 0.7047, 0.9486], ["O", "1a", 0.9434, 0.1705, 0.2632], ["O", "1a", 0.982, 0.4305, 0.6075]], "relaxed_in": "r²SCAN+U (U = 2.5 eV on Fe and 1.4 eV on Ti)", "starting_structure": "a calculated one from the Materials Project"}, "ground_state": {"method": "r²SCAN+U", "program": "dft", "energy_above_hull_meV_per_atom": 48, "magnetic_order": "ferrimagnetic", "kind_of_order_is_decided_in_this_method": false}, "notes_on_the_results": {"notes": ["With 2% less and more volume (steps of 0.02 in ln V), and the shape and atoms relaxed, in the same magnetic order, the pressure changes by +2.60 and −2.38 GPa, which is a bulk modulus of 125 GPa. Each 1% of volume changes a by 0.35%, b by 0.32% and c by 0.29%, and the angles too.", "The integral of the spin density's size, which is 0.46 μB per atom, changes by +0.17% when squeezed and by −0.15% when stretched, so d ln m/d ln V is −0.08. The net moment changes by +0.045 and −0.053 μB per formula unit.", "The remaining notes are on the crystal's structure and ground state.", "The crystal's relaxation began in space group R3 with 36 atoms in the primitive cell, and didn't keep that symmetry.", "The magnetic order is undecided, since the lowest states are too close to rank with confidence.", "The magnetic order is in doubt, since the runs that ranked the orders may have filled the orbitals differently.", "The ground state's Fermi level lies about 0.2 eV below a gap of about 0.4 eV, with 1 hole between them for every 36 atoms.", "The crystal comes out as a metal with its U, which suits insulators: a U favours moments, and an order of charges or orbitals that would open a gap can be missed."]}, "run_times": {"this_property": ["r²SCAN+U relaxation in a fixed cell, 2 runs (72 atoms, 108 k-points, spin-polarised, 4 steps): 6.7 to 8.8 min each on 32 vCPUs (AMD EPYC).", "r²SCAN+U relaxation in a fixed cell, 9 runs (72 atoms, 108 k-points, spin-polarised): from 9.2 min to 34 min (both of those: 7 steps) on 16 vCPUs, summing to 2.7 h.", "Together these used 51 vCPU-hours."]}}